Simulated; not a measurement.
{"formula": "Bi2MgTe4", "space_group": "R-3m", "property": "Bader charges", "method": {"name": "r²SCAN+rVV10, with Bader's analysis of the density", "program": "our DFT code", "known_error": "In our tests on over 100 crystals, our DFT code's and VASP's mean charges of an element differed by 0.01 e in the median, and by about 0.3 e at most, in perchlorates, where our DFT code's match a calculation with all the electrons."}, "notes": ["Sites are numbered by element in the order of the structure's list, and are given only where an element's atoms differ by 0.05 e or more.", "A Bader charge is not an oxidation state: in a salt it's usually smaller, and in an alloy it also counts how the atoms share the space.", "Our own script averages the atoms' charges, and gives any maximum of the density on a bond between two like atoms of a non-metal or metalloid to those atoms.", "The values leave out spin–orbit coupling.", "The remaining notes are on the crystal's structure and ground state.", "The ground state's two gaps alone don't show whether spin–orbit coupling has inverted the bands.", "Without spin–orbit coupling, the gap in r²SCAN+rVV10 of a compound of Pb, Bi or Po can be far wider than the real one, as it is in PbTe and Bi₂Te₃.", "With spin–orbit coupling a gap in r²SCAN+rVV10 is usually too narrow, unless the bands are inverted, so it needn't be nearer the real one than the gap without."], "values": {"mean_charges_e": {"Bi": 0.81, "Mg": 1.62, "Te": -0.81}, "charges_of_unlike_sites_e": {"Te1": -0.45, "Te2": -1.17}, "mean_basin_volumes_Å3": {"Bi": 26.7, "Mg": 7.0, "Te": 42.6}}, "structure": {"cell": {"a": 4.337, "c": 42.497}, "sites": [["Bi", "6c", 0, 0, 0.2455], ["Mg", "3a", 0, 0, 0], ["Te", "6c", 0, 0, 0.1282], ["Te", "6c", 0, 0, 0.3714]], "relaxed_in": "r²SCAN+rVV10", "starting_structure": "a calculated one from the Alexandria database"}, "ground_state": {"method": "r²SCAN+rVV10", "program": "our DFT code", "energy_above_hull_meV_per_atom": 12, "magnetic_order": "none"}, "run_times": {"this_property": ["Our DFT code, r²SCAN+rVV10 single point with Bader charges (7 atoms, 196 k-points): 22 s on 4 vCPUs (AMD EPYC)."]}}